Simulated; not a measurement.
{"material": "amorphous Ga₇₉Si₂₁ oxide", "family": "amorphous oxide semiconductors", "design": {"base": "Ga", "second": "Si", "second_percent": 21, "third": null, "third_percent": 0, "fourth": null, "fourth_percent": 0}, "nominal_atomic_percent": {"Ga": 30.33, "O": 61.61, "Si": 8.06}, "method": "One cell of this glass, which learned potentials quenched from the melt and DFT then relaxed. One cell's values scatter about the glass's. Springs kept the hot anions from pairing. So fast a quench leaves more disorder than a real glass has, and the composition may really crystallise or unmix. VASP then calculated the cells in r²SCAN+rVV10 at one k-point, without spin. A learned potential proposes how the ions follow a strain or a field, and directions in which it slides are pinned. That can leave one cell's modulus a fifth too high. The moduli are Voigt's averages, an upper bound. Neighbours are counted within 1.32 times the cation's usual distance to its three nearest anions, and their means are over the cations. The mean bond length averages each kind of bond's median. The formation energy is from the elements' crystals and molecules, with no correction. The electrons' responses are plain r²SCAN's. The spectrum is of independent electrons on a finer mesh, with the empty bands raised by HSE06's shift. Tauc's line is fitted where α is 30,000 to 200,000 per cm, and no gap is given where it ends well below the cells' lowest transitions. The index is at 633 nm, from ε∞ in a finite field, with that spectrum's dispersion.", "check_against_measurements": {"summary": "Against measurements on dense films and bulk glasses of oxides and oxynitrides, this method's mean error, and its root-mean-square error in a change, were: density 1% low and 5% (45 cases); Young's modulus 18% low and 21% (29 cases); index 1% high and 3% (34 cases); dielectric constant κ 3% low and 37% (76 cases); Tauc gap 13% low and 23% (31 cases, and 1 with no value). Over amorphous materials of all sorts, they were 1% high and 2% for 50 bond lengths, and 1% high and 13% for 53 coordination numbers. No formation energy or thermal conductivity was compared.", "properties": {"density": {"bar": "met", "least_change_taken_as_resolved": "12%"}, "Young's modulus": {"bar": "missed, with an error in a change of 21% (23% among films), against a bar of 11% and 64% for predicting no change", "least_change_taken_as_resolved": "26%"}, "refractive index": {"bar": "missed, with an error in a change of 4.1% among films, against a bar of 3.5% and 19% for predicting no change", "least_change_taken_as_resolved": "7%"}, "dielectric constant κ": {"bar": "missed, with an error in a change of 37% (45% among films), against a bar of 15% and 90% for predicting no change", "least_change_taken_as_resolved": "57%"}, "mean bond length": {"bar": "missed, with an error in a change of 2.7% among films, against a bar of 2% and 22% for predicting no change", "least_change_taken_as_resolved": "4%"}, "mean coordination number": {"bar": "missed, with an error in a change of 13% (15% among films), against a bar of 10% and 69% for predicting no change", "least_change_taken_as_resolved": "17%"}}}, "atoms_in_the_cell": {"Ga": 30, "O": 61, "Si": 8}, "density_g_per_cm3": 4.325, "youngs_modulus_gpa": 94.794, "mean_coordination": 4.474, "mean_bond_length_angstrom": 1.843, "formation_energy_ev_per_atom": -2.214, "static_dielectric_constant": 8.479, "refractive_index": 1.752, "bulk_modulus_gpa": 83.957, "shear_modulus_gpa": 36.131, "electronic_dielectric_constant": 2.999, "hse06_gap_between_levels_at_gamma_ev": 3.934, "failures": [], "structure_from_the_learned_potential": {"cubic_cell_side_angstrom": 10.873, "positions_angstrom": {"Ga": [[6.81, 4.076, 0.209], [9.889, 9.562, 0.466], [0.868, 8.512, 5.476], [0.386, 10.815, 3.035], [7.833, 6.269, 1.998], [0.616, 7.298, 9.98], [9.555, 4.588, 9.314], [4.961, 0.303, 10.583], [7.407, 2.045, 4.706], [4.864, 5.209, 2.713], [4.051, 6.442, 5.707], [9.471, 4.3, 3.852], [0.973, 2.401, 1.267], [6.157, 2.806, 7.307], [6.86, 9.171, 8.977], [4.032, 2.147, 1.658], [0.003, 2.038, 9.153], [1.016, 2.984, 6.118], [6.079, 8.034, 4.202], [10.785, 6.971, 2.454], [4.054, 2.94, 4.745], [8.001, 1.317, 10.088], [5.849, 5.812, 8.33], [2.0, 10.86, 0.355], [2.874, 0.231, 5.127], [8.755, 1.156, 2.329], [1.626, 5.4, 4.896], [8.931, 8.734, 3.596], [8.986, 1.541, 7.262], [9.883, 9.486, 8.366]], "O": [[8.473, 2.996, 6.086], [1.068, 1.473, 10.495], [4.348, 5.887, 7.403], [7.59, 7.46, 3.299], [3.367, 4.708, 4.877], [5.141, 9.079, 8.32], [3.317, 10.079, 6.537], [4.488, 3.343, 2.931], [6.831, 4.61, 7.214], [7.642, 9.037, 4.995], [5.79, 2.658, 5.475], [0.749, 10.028, 1.4], [1.122, 6.734, 0.834], [1.687, 4.496, 6.932], [6.597, 10.757, 9.981], [2.483, 2.057, 5.391], [4.287, 0.809, 4.045], [8.603, 8.717, 9.807], [10.808, 9.059, 6.888], [5.009, 8.146, 5.816], [5.47, 4.481, 9.745], [1.408, 5.956, 3.081], [4.301, 2.275, 10.669], [8.298, 0.618, 5.769], [6.908, 0.766, 3.388], [0.226, 9.107, 9.885], [9.327, 2.764, 9.841], [8.019, 9.581, 7.54], [9.613, 0.454, 8.764], [3.425, 10.311, 10.359], [4.55, 2.598, 8.08], [10.872, 1.982, 7.236], [10.704, 1.689, 2.487], [7.967, 5.146, 10.139], [8.491, 2.767, 3.368], [7.412, 7.229, 0.545], [9.633, 8.234, 1.734], [7.093, 2.34, 0.492], [1.506, 4.082, 1.204], [5.36, 9.374, 3.193], [1.414, 10.182, 4.452], [2.417, 1.316, 1.799], [5.127, 6.396, 4.083], [7.4, 1.843, 8.23], [9.447, 10.513, 3.336], [8.921, 0.307, 0.658], [8.421, 5.278, 5.022], [6.512, 4.944, 1.849], [5.908, 10.53, 6.265], [9.808, 6.502, 9.852], [10.556, 7.894, 4.135], [5.063, 0.59, 1.597], [0.474, 4.018, 9.214], [3.598, 5.695, 1.501], [2.138, 7.09, 5.51], [1.6, 6.436, 8.77], [2.912, 4.203, 9.377], [0.284, 4.06, 4.732], [9.42, 5.006, 7.529], [7.044, 7.128, 8.816], [9.526, 5.501, 2.405]], "Si": [[7.476, 10.137, 6.13], [8.194, 6.952, 10.05], [5.443, 0.074, 3.115], [8.322, 4.601, 6.469], [4.773, 9.446, 6.81], [1.702, 4.863, 8.523], [4.261, 3.385, 9.444], [2.017, 5.543, 1.589]]}}, "structure_relaxed_by_dft": {"cubic_cell_side_angstrom": 10.813, "positions_angstrom": {"Ga": [[6.852, 3.996, 0.275], [9.822, 9.479, 0.46], [0.872, 8.491, 5.427], [0.297, 0.027, 3.008], [7.826, 6.277, 1.947], [0.664, 7.291, 9.91], [9.542, 4.578, 9.257], [4.884, 0.219, 10.511], [7.361, 2.031, 4.667], [4.879, 5.179, 2.71], [4.03, 6.386, 5.715], [9.396, 4.296, 3.81], [0.956, 2.414, 1.225], [6.114, 2.789, 7.26], [6.808, 9.095, 8.95], [3.954, 2.091, 1.665], [0.032, 2.025, 9.078], [0.995, 2.987, 6.063], [6.051, 7.973, 4.221], [10.757, 6.939, 2.428], [4.028, 2.915, 4.706], [7.997, 1.261, 10.003], [5.82, 5.755, 8.33], [1.927, 10.733, 0.353], [2.819, 0.231, 5.097], [8.559, 1.259, 2.172], [1.618, 5.386, 4.872], [8.872, 8.718, 3.561], [8.94, 1.546, 7.212], [9.823, 9.426, 8.321]], "O": [[8.439, 3.007, 6.05], [1.099, 1.456, 10.411], [4.298, 5.82, 7.423], [7.539, 7.441, 3.262], [3.356, 4.68, 4.856], [5.065, 9.046, 8.335], [3.243, 9.996, 6.507], [4.458, 3.323, 2.892], [6.8, 4.59, 7.188], [7.585, 8.985, 4.99], [5.754, 2.653, 5.437], [0.693, 9.933, 1.437], [1.158, 6.708, 0.815], [1.693, 4.489, 6.878], [6.554, 10.689, 9.939], [2.453, 2.052, 5.367], [4.233, 0.817, 4.019], [8.583, 8.668, 9.758], [10.733, 9.006, 6.843], [4.99, 8.08, 5.855], [5.509, 4.366, 9.726], [1.441, 5.921, 3.056], [4.3, 2.212, 10.621], [8.235, 0.619, 5.733], [6.83, 0.766, 3.344], [0.274, 9.099, 9.825], [9.294, 2.758, 9.778], [7.957, 9.537, 7.518], [9.552, 0.455, 8.713], [3.351, 10.16, 10.295], [4.504, 2.536, 8.031], [0.007, 1.961, 7.172], [10.553, 1.758, 2.402], [7.953, 5.115, 10.113], [8.382, 2.805, 3.334], [7.302, 7.214, 0.502], [9.54, 8.133, 1.694], [7.252, 2.268, 0.649], [1.663, 4.044, 1.186], [5.267, 9.291, 3.225], [1.34, 10.168, 4.42], [2.339, 1.259, 1.823], [5.137, 6.326, 4.114], [7.351, 1.834, 8.202], [9.305, 10.507, 3.261], [8.883, 0.264, 0.596], [8.362, 5.301, 4.983], [6.531, 4.904, 1.869], [5.835, 10.485, 6.262], [9.787, 6.484, 9.806], [10.497, 7.858, 4.1], [4.992, 0.525, 1.577], [0.521, 4.005, 9.159], [3.657, 5.76, 1.49], [2.146, 7.073, 5.485], [1.647, 6.435, 8.696], [2.944, 4.197, 9.344], [0.262, 4.053, 4.691], [9.391, 5.034, 7.478], [7.029, 7.088, 8.74], [9.504, 5.46, 2.346]], "Si": [[7.404, 10.09, 6.114], [8.166, 6.918, 9.992], [5.379, 0.046, 3.099], [8.284, 4.615, 6.428], [4.706, 9.391, 6.814], [1.75, 4.858, 8.468], [4.257, 3.323, 9.405], [2.082, 5.541, 1.57]]}}, "run_times": ["melt and quench on the learned potential PET-MAD-S 1.6, 6 runs (99 atoms): 1,923 to 4,540 s each on 16 vCPUs (AMD EPYC, Intel Xeon).", "r²SCAN+rVV10 relaxation in VASP, 6 runs (99 atoms): 463 to 1,542 s each on 16 vCPUs (AMD EPYC, Intel Xeon).", "r²SCAN response to a field in VASP, 4 runs (99 atoms): 1,075 to 2,278 s each on 16 vCPUs (AMD EPYC, Intel Xeon).", "r²SCAN+rVV10 force constants in VASP, 4 runs (99 atoms): 901 to 1,079 s each on 16 vCPUs (Intel Xeon).", "r²SCAN+rVV10 elastic constants in VASP, 6 runs (99 atoms): 1,430 to 2,176 s each on 16 vCPUs (AMD EPYC, Intel Xeon).", "HSE06 levels in VASP, 4 runs (99 atoms): 195 to 377 s each on 16 vCPUs (AMD EPYC, Intel Xeon).", "r²SCAN optical spectrum in VASP, 4 runs (99 atoms): 1,307 to 2,026 s each on 16 vCPUs (AMD EPYC, Intel Xeon)."]}